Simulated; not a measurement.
{"material": "amorphous P₁₃Te₇₈Se₉", "family": "infrared chalcogenide glasses", "design": {"base": "Te", "second": "P", "second_percent": 13, "third": "Se", "third_percent": 9, "fourth": null, "fourth_percent": 0}, "nominal_atomic_percent": {"P": 13.0, "Se": 9.0, "Te": 78.0}, "method": "One cell of this glass, which learned potentials quenched from the melt and DFT then relaxed. One cell's values scatter about the glass's. The melts were cooled under a load, which was chosen to bring six trial glasses near their measured densities. So fast a quench leaves more disorder than a real glass has, and the composition may really crystallise or unmix. VASP then calculated the cells in r²SCAN+rVV10 at one k-point, without spin. A cell counts as relaxed if no force is over 0.15 eV/Å. A learned potential proposes how the ions follow a strain or a field, and directions in which it slides are pinned. That can leave one cell's modulus a fifth too high. The moduli are Voigt's averages, an upper bound. Neighbours are counted within 0.4 Å of the sum of their covalent radii but not across four-membered rings, and their means are over the atoms. The mean bond length averages each kind of bond's median. The formation energy is from the elements' crystals and molecules, whose runs had their own cutoff and k-meshes, with no correction. The electrons' responses are plain r²SCAN's. The spectrum is of independent electrons on a finer mesh, with the empty bands raised by HSE06's shift. Tauc's line is fitted where α is 100,000 to 400,000 per cm. The index is at 1550 nm, from that spectrum alone. The index leaves out the defects' absorption, below the Tauc gap or under 0.25 eV in r²SCAN. A nearly gapless cell's index can be a fifth from the others'.", "check_against_measurements": {"summary": "Against measurements on chalcogenide films and glasses, this method's mean error, and its root-mean-square error in a change, were: density 3% low and 4% (32 cases, and 1 with no value); Young's modulus 14% low and 20% (32 cases); index 7% high and 11% (18 cases); dielectric constant κ 4% high and 24% (8 cases, and 2 with no value); Tauc gap 22% low and 29% (27 cases). Over amorphous materials of all sorts, they were 1% high and 2% for 50 bond lengths, and 1% high and 13% for 53 coordination numbers. Between like materials the Tauc gap did no better than predicting no change. There were too few cases to judge dielectric constant κ. No formation energy or thermal conductivity was compared.", "properties": {"density": {"bar": "met", "least_change_taken_as_resolved": "10%"}, "Young's modulus": {"bar": "missed, with an error in a change of 20%, against a bar of 13% and 44% for predicting no change", "least_change_taken_as_resolved": "22%"}, "refractive index": {"bar": "missed, with an error in a change of 11%, against a bar of 3.5% and 22% for predicting no change", "least_change_taken_as_resolved": "13%"}, "mean bond length": {"bar": "missed, with an error in a change of 2.7% among films, against a bar of 2% and 22% for predicting no change", "least_change_taken_as_resolved": "4%"}, "mean coordination number": {"bar": "missed, with an error in a change of 13% (15% among films), against a bar of 10% and 69% for predicting no change", "least_change_taken_as_resolved": "17%"}}, "failed": {"Tauc gap, between like materials": "an error in a change of 29%, against a bar of 9% and 24% for predicting no change"}}, "atoms_in_the_cell": {"P": 12, "Se": 9, "Te": 76}, "density_g_per_cm3": 5.376, "youngs_modulus_gpa": 16.328, "mean_coordination": 2.268, "mean_bond_length_angstrom": 2.705, "formation_energy_ev_per_atom": 0.125, "bulk_modulus_gpa": 16.156, "shear_modulus_gpa": 6.131, "failures": [], "structure_from_the_learned_potential": {"cubic_cell_side_angstrom": 14.76, "positions_angstrom": {"P": [[7.092, 3.539, 0.476], [11.59, 2.176, 13.822], [5.547, 7.306, 5.009], [10.114, 3.834, 13.824], [10.588, 10.159, 13.281], [8.85, 0.77, 14.067], [10.467, 1.271, 0.795], [7.767, 11.128, 11.687], [5.036, 2.714, 0.131], [10.511, 0.678, 12.54], [7.008, 9.968, 13.432], [8.128, 2.765, 13.431]], "Se": [[5.657, 8.611, 12.259], [13.97, 11.439, 3.144], [4.12, 8.386, 3.742], [4.211, 5.517, 5.663], [10.246, 4.634, 1.085], [8.862, 8.597, 13.521], [9.209, 11.76, 4.698], [6.289, 12.773, 11.54], [9.488, 12.133, 12.815]], "Te": [[11.015, 9.971, 9.788], [7.112, 7.751, 7.579], [11.237, 10.391, 0.965], [3.467, 11.622, 1.807], [14.631, 9.029, 3.846], [0.471, 11.733, 0.888], [13.67, 9.542, 6.468], [0.935, 8.7, 0.867], [12.676, 7.785, 10.398], [12.909, 2.619, 4.696], [4.268, 2.789, 2.63], [2.904, 7.599, 10.074], [7.3, 6.304, 3.339], [1.241, 5.742, 1.107], [3.054, 11.901, 13.452], [6.587, 2.714, 4.188], [1.709, 3.922, 9.014], [14.387, 14.748, 12.523], [2.851, 6.305, 12.589], [1.249, 2.498, 1.077], [9.627, 1.879, 10.538], [14.627, 5.262, 10.718], [13.925, 8.324, 13.045], [2.911, 14.722, 13.149], [3.51, 1.83, 7.233], [12.27, 3.594, 10.456], [1.164, 5.701, 4.108], [2.711, 10.866, 5.553], [5.994, 4.251, 6.963], [0.36, 11.895, 6.798], [6.723, 5.714, 13.994], [0.521, 14.672, 9.79], [12.168, 7.455, 0.264], [7.835, 10.899, 8.057], [5.238, 4.949, 9.672], [11.275, 0.47, 8.207], [13.593, 11.948, 12.633], [13.775, 1.806, 8.395], [5.392, 6.948, 1.368], [0.907, 9.524, 10.306], [5.166, 11.278, 9.316], [1.792, 14.357, 4.295], [7.897, 5.095, 10.514], [11.397, 13.694, 0.712], [6.836, 11.065, 5.148], [10.657, 9.094, 4.574], [12.034, 6.357, 4.459], [12.276, 13.29, 6.434], [1.27, 2.868, 4.422], [8.647, 13.508, 8.782], [9.388, 6.586, 6.278], [5.527, 0.348, 14.182], [3.756, 14.468, 2.313], [14.03, 0.281, 0.992], [7.296, 14.74, 2.807], [9.521, 3.812, 7.11], [3.538, 8.717, 13.907], [8.27, 7.833, 10.122], [6.222, 10.695, 2.253], [0.775, 6.056, 7.042], [3.953, 9.373, 7.499], [13.02, 14.743, 4.034], [3.203, 13.773, 6.628], [7.916, 12.536, 1.116], [10.863, 5.536, 12.09], [0.668, 3.017, 13.085], [7.075, 0.325, 7.224], [12.906, 11.974, 9.921], [12.772, 5.65, 7.025], [9.279, 8.538, 2.248], [2.458, 11.84, 10.597], [9.928, 2.894, 4.535], [9.337, 14.544, 4.675], [3.065, 3.09, 11.64], [13.278, 4.884, 0.874], [5.086, 0.819, 9.234]]}}, "structure_relaxed_by_dft": {"cubic_cell_side_angstrom": 14.932, "positions_angstrom": {"P": [[7.366, 3.466, 0.504], [11.789, 2.199, 13.87], [4.822, 7.753, 5.387], [10.313, 3.852, 13.877], [10.739, 10.401, 13.147], [9.026, 0.786, 14.025], [10.585, 1.297, 0.608], [7.773, 11.137, 11.686], [5.285, 2.735, 0.156], [10.72, 0.732, 12.557], [7.321, 9.959, 13.526], [8.305, 2.812, 13.511]], "Se": [[5.837, 8.522, 12.671], [13.626, 11.038, 3.13], [3.654, 8.375, 3.659], [3.851, 5.706, 5.95], [10.261, 4.68, 0.975], [9.17, 8.701, 12.982], [9.142, 11.674, 4.675], [6.237, 12.816, 11.504], [9.511, 12.305, 12.605]], "Te": [[11.442, 10.286, 9.605], [7.624, 7.421, 7.117], [10.865, 10.498, 0.726], [3.576, 11.938, 2.06], [0.239, 9.413, 4.434], [0.266, 11.649, 1.17], [13.591, 9.799, 6.709], [0.955, 8.915, 0.82], [12.828, 8.078, 10.592], [13.105, 2.771, 4.668], [4.455, 3.016, 2.658], [2.993, 7.882, 10.354], [7.351, 6.14, 3.486], [1.093, 5.462, 1.14], [3.118, 12.036, 13.887], [6.584, 2.873, 4.369], [1.849, 3.984, 9.137], [14.707, 14.814, 12.85], [2.673, 6.791, 12.879], [1.633, 2.759, 0.708], [9.884, 1.977, 10.57], [14.864, 5.46, 10.691], [14.062, 8.616, 13.272], [2.865, 14.844, 13.659], [4.116, 2.182, 7.593], [12.554, 3.706, 10.563], [1.078, 5.648, 4.464], [2.634, 11.297, 5.905], [5.901, 4.635, 7.359], [14.68, 12.468, 7.03], [6.704, 5.649, 14.266], [0.607, 14.742, 10.018], [12.213, 7.949, 0.31], [7.673, 10.915, 8.177], [5.459, 5.255, 10.081], [11.467, 0.569, 8.402], [13.452, 12.197, 12.938], [14.035, 1.718, 8.622], [5.36, 6.613, 1.617], [0.962, 9.774, 10.357], [5.064, 11.472, 9.564], [1.944, 14.567, 4.771], [8.178, 5.331, 10.644], [11.632, 13.904, 0.581], [6.789, 11.165, 5.454], [10.803, 8.558, 4.055], [12.787, 6.075, 4.075], [12.253, 13.557, 6.255], [1.451, 2.869, 4.779], [8.999, 13.35, 8.71], [9.795, 6.104, 5.844], [5.531, 0.289, 14.615], [3.704, 14.776, 2.567], [14.115, 0.088, 0.976], [7.481, 14.893, 2.727], [9.349, 3.482, 6.879], [3.689, 8.868, 14.433], [8.459, 7.961, 9.719], [6.151, 10.82, 2.357], [0.711, 6.31, 7.224], [3.828, 9.274, 7.343], [13.239, 0.076, 3.967], [3.59, 13.86, 6.878], [7.778, 12.664, 1.064], [11.171, 5.632, 12.223], [0.709, 2.927, 12.952], [7.386, 0.171, 7.405], [13.451, 12.207, 10.093], [12.838, 6.606, 6.978], [8.846, 8.264, 2.184], [2.472, 12.06, 10.984], [10.216, 2.619, 4.406], [9.383, 14.313, 4.717], [3.106, 2.997, 11.544], [13.109, 5.038, 1.066], [5.638, 1.016, 9.544]]}}, "run_times": ["melt and quench on a learned NEP in LAMMPS, and an anneal on PET-MAD-S 1.6, 6 runs (97 to 103 atoms): 1,034 to 1,278 s each on 4 vCPUs (AMD EPYC).", "r²SCAN+rVV10 relaxation in VASP, 6 runs (97 to 103 atoms): 1,816 to 3,158 s each on 16 vCPUs (AMD EPYC, Intel Xeon).", "a step, with no result, 4 runs: 68 to 190 s each on 16 vCPUs (AMD EPYC, Intel Xeon).", "r²SCAN+rVV10 elastic constants in VASP, with no result, 2 runs: 386 to 441 s each on 16 vCPUs (AMD EPYC).", "HSE06 levels in VASP, 4 runs (97 to 103 atoms): 218 to 289 s each on 16 vCPUs (AMD EPYC, Intel Xeon).", "r²SCAN optical spectrum in VASP, 4 runs (97 to 103 atoms): 473 to 1,149 s each on 16 vCPUs (AMD EPYC, Intel Xeon).", "r²SCAN+rVV10 elastic constants in VASP, 4 runs (97 to 103 atoms): 1,872 to 2,419 s each on 16 vCPUs (AMD EPYC)."]}